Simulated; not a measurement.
{"formula": "Nb3W2Mo3", "space_group": "Immm", "property": "relaxed structure and formation energy", "method": {"name": "r²SCAN", "program": "dft", "known_error": "On alloys and other crystals with few anions or none in our tests, it missed measured formation enthalpies by 0.05 eV per atom and volumes by 1.5% on average. Its competing phases and elements may have used any of our builds. Put on one zero, their energies agreed within 0.13 meV per atom in nine of ten, but about one magnetic run in fifty ended in another state."}, "notes": ["A learned potential took the relaxation's first steps, and DFT finished it. No distortion of lower symmetry was looked for, except any that an order of spins or orbitals brings, so the crystal may be unstable against one.", "The values with spin–orbit coupling rest on a further run, with no atom moved. All the others leave it out.", "The hull is built from a list of measured and predicted phases of these elements, in the same method. Most of those were relaxed by a learned potential and then loosely by DFT, which in a few left the potential's cell as it was.", "In our tests the cohesive energies of 22 transition metals missed by 0.4 eV per atom on average, and a compound carries its elements' errors in proportion.", "The states at the Fermi level are averaged over about 0.1 eV.", "A label such as Nb1 counts that element's sites, in the structure's order.", "The formation energy is relative to bcc Nb, bcc W and bcc Mo."], "values": {"formation_energy_eV_per_atom": -0.066, "energy_above_hull_meV_per_atom": 51, "cohesive_energy_eV_per_atom": 6.58, "band_gap_eV": 0.0, "states_at_fermi_level_per_eV_per_atom": 0.48, "unenhanced_sommerfeld_coefficient_mJ_per_K2_per_mol_of_atoms": 1.13, "density_g_per_cm3": 11.79, "volume_Å3_per_atom": 16.45, "magnetic_order": "none", "formation_energy_with_spin_orbit_eV_per_atom": -0.059, "band_gap_with_spin_orbit_eV": 0.0, "states_at_fermi_level_with_spin_orbit_per_eV_per_atom": 0.48, "dimensions_of_bonding": 3, "is_polar": false, "nearest_neighbours_Å": {"W–Mo": 2.75, "Nb–Mo": 2.77, "Nb–W": 2.77, "Nb–Nb": 2.78}, "neighbours": {"Nb1": "4 Nb at 2.78 Å, 8 Mo (4 at 2.79 and 4 at 3.20 Å) and 2 W at 3.20 Å", "Nb2": "4 W at 2.77 Å, 7 Mo (2 at 2.77, 1 at 3.18 and 4 at 3.20 Å) and 3 Nb (2 at 2.78 and 1 at 3.21 Å)", "W": "5 Mo (2 at 2.75, 2 at 2.77 and 1 at 3.21 Å), 5 Nb (4 at 2.77 and 1 at 3.20 Å) and 4 W at 3.20 Å", "Mo1": "8 Nb (4 at 2.77 and 4 at 3.20 Å), 4 Mo at 2.79 Å and 2 W at 3.21 Å", "Mo2": "4 W (2 at 2.75 and 2 at 2.77 Å), 7 Nb (2 at 2.79, 1 at 3.18 and 4 at 3.20 Å) and 3 Mo (2 at 2.79 and 1 at 3.25 Å)"}, "lowest_mixture_of_other_formulas": [{"formula": "Nb4Mo5", "space_group": "P-3m1", "share_of_atoms": 0.625, "formation_energy_eV_per_atom": -0.133, "structure_is_by_analogy": true}, {"formula": "NbW3", "space_group": "Fm-3m", "share_of_atoms": 0.278, "formation_energy_eV_per_atom": -0.062, "structure_is_by_analogy": true}, {"formula": "Nb2W3Mo2", "space_group": "R-3m", "share_of_atoms": 0.097, "formation_energy_eV_per_atom": -0.093, "structure_is_from": "Alexandria"}], "energy_above_that_mixture_meV_per_atom": 44}, "structure": {"cell": {"a": 4.522, "b": 4.539, "c": 12.823}, "sites": [["Nb", "2a", 0, 0, 0], ["Nb", "4j", 0.5, 0, 0.3748], ["W", "4i", 0, 0, 0.2493], ["Mo", "2c", 0.5, 0.5, 0], ["Mo", "4j", 0.5, 0, 0.1269]], "relaxed_in": "r²SCAN", "before_relaxation": {"source": "a calculated one from the Alexandria database", "space_group": "Immm", "cell": {"a": 4.543, "b": 4.565, "c": 12.879}, "sites": [["Nb", "2a", 0, 0, 0], ["Nb", "4j", 0.5, 0, 0.3747], ["W", "4i", 0, 0, 0.2494], ["Mo", "2c", 0.5, 0.5, 0], ["Mo", "4j", 0.5, 0, 0.1268]]}}, "notes_on_the_results": {"notes": ["The crystal lies 51 meV per atom above another structure of this formula, one built by analogy with a form of V₃W₂Mo₃, in space group Immm too but with its atoms arranged differently. That structure has a formation energy of −0.117 eV per atom and 16.5 Å³ per atom, and is listed with 8 atoms in its primitive cell. On its own mesh of k-points, that structure's gap is zero in r²SCAN.", "No lower state came from starting with parallel or opposed spins."]}, "run_times": {"relaxation_and_ground_state": ["The learned potential PET-MAD, first guess at the structure, which DFT may not use (8 atoms): 13 s on 4 vCPUs (AMD EPYC).", "r²SCAN single point, 8 runs (8 atoms): from 12 s (240 k-points, light settings) to 41 s (768 k-points) on 4 vCPUs (Intel Xeon), summing to 2.9 min.", "r²SCAN single point, 3 runs (16 atoms, 120 k-points, spin-polarised, light settings): 11 to 13 s each on 16 vCPUs (AMD EPYC), summing to 36 s.", "r²SCAN relaxation, 2 runs (8 atoms): 10 s (256 k-points, 6 steps) and 17 s (768 k-points, 5 steps) on 16 vCPUs (AMD EPYC).", "r²SCAN single point with band energies (8 atoms, 432 k-points, bands at 258 k-points): 11 s on 16 vCPUs (AMD EPYC).", "r²SCAN single point with density of states (8 atoms, 147 k-points, 1,176-point k-mesh for the density of states): 17 s on 4 vCPUs (Intel Xeon).", "r²SCAN+SOC single point with density of states (8 atoms, 147 k-points, 1,176-point k-mesh for the density of states): 17 s on 16 vCPUs (AMD EPYC).", "Together these used 38 vCPU-minutes."]}}